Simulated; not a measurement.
{"formula": "Na2Cd2TeO6", "space_group": "C2/m", "property": "band gap", "method": {"name": "HSE06, without phonons or spin–orbit coupling, but for the values that name the coupling", "program": "dft", "known_error": "In our tests on 31 oxides and halides of Zn, Cd, Ga, In, Ge, Sn or Sb, HSE06's gap was nearly always narrower than the measured one, by 0.55 eV on average."}, "notes": ["The change that spin–orbit coupling makes to the gap is from HSE06 made self-consistent with it.", "Coordinates of k are in the reciprocal axes of the conventional cell."], "values": {"band_gap_eV": 3.14, "gap_type": "indirect", "valence_top_at": "zone-boundary point k = (0, 1, 0)", "conduction_bottom_at": "Γ", "least_direct_gap_eV": 3.23, "least_direct_gap_at": "Γ", "band_gap_with_spin_orbit_eV": 3.14, "least_direct_gap_with_spin_orbit_eV": 3.23}, "structure": {"cell": {"a": 5.781, "b": 9.561, "c": 5.789, "beta": 110}, "sites": [["Na", "4g", 0, 0.1734, 0], ["Cd", "4h", 0, 0.3386, 0.5], ["Te", "2c", 0, 0, 0.5], ["O", "4i", 0.2076, 0, 0.2974], ["O", "8j", 0.2063, 0.1467, 0.7052]], "relaxed_in": "r²SCAN", "starting_structure": "a calculated one, made by putting other elements into a structure from the Materials Project or the Crystallography Open Database and relaxing it with the learned potential PET-OMat"}, "ground_state": {"method": "r²SCAN", "program": "dft", "energy_above_hull_meV_per_atom": 26, "band_gap_eV": 2.1, "band_gap_with_spin_orbit_eV": 2.11, "magnetic_order": "none"}, "run_times": {"this_property": ["HSE06 single point with band energies, 2 runs (11 atoms, bands at 1 k-point): 6 s (3×3×3 k-mesh) and 12 s (4×4×4 k-mesh) on 16 vCPUs (AMD EPYC).", "HSE06+SOC single point with band energies (11 atoms, 3×3×3 k-mesh, bands at 1 k-point): 56 s on 16 vCPUs (Intel Xeon).", "Together these used 20 vCPU-minutes."]}}